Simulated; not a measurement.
{"formula": "Au(O2)F", "space_group": "C222_1", "property": "band gap", "method": {"name": "HSE06, without phonons or spin–orbit coupling, but for the values that name the coupling", "program": "dft", "known_error": "In our one test on a compound with trivalent Cu, Ag or Au, the mixed-valent AgO, HSE06's gap was a few tenths of an eV narrower than the measured one, though it often overstates other metals' gaps between d levels."}, "notes": ["HSE06's band edges were sought on its k-mesh, at points where the ground state's bands lie at or near their edges, and where its own levels pointed to a narrower gap. So a place that symmetry doesn't fix is usually taken from those bands, and is only rough.", "The change that spin–orbit coupling makes to the gap is from HSE06 made self-consistent with it.", "Coordinates of k are in the reciprocal axes of the conventional cell."], "structure": {"cell": {"a": 6.755, "b": 7.64, "c": 4.171}, "sites": [["Au", "4a", 0.2246, 0, 0], ["O", "8c", 0.0952, 0.3643, 0.7847], ["F", "4b", 0, 0.1277, 0.25]], "relaxed_in": "r²SCAN+rVV10", "starting_structure": "a calculated one from the Alexandria database"}, "values": {"band_gap_eV": 1.87, "gap_type": "indirect", "valence_top_at": "zone-boundary point k = (0, 1, 0)", "conduction_bottom_at": "near k = (0.2, 0, 0)", "least_direct_gap_eV": 2.25, "least_direct_gap_at": "near k = (0.29, 0, 0)", "band_gap_with_spin_orbit_eV": 1.8, "least_direct_gap_with_spin_orbit_eV": 2.17}, "ground_state": {"method": "r²SCAN+rVV10", "program": "dft", "energy_above_hull_meV_per_atom": 145, "band_gap_eV": 1.01, "band_gap_with_spin_orbit_eV": 0.94, "magnetic_order": "none"}, "notes_on_the_results": {"notes": ["In hindsight, the test on AgO probably shows no error of HSE06's."]}, "run_times": {"this_property": ["HSE06 single point with band energies, 2 runs (8 atoms): 8 s (36 k-points, bands at 4 k-points) and 16 s (128 k-points, bands at 3 k-points) on 16 vCPUs.", "HSE06+SOC single point with band energies (8 atoms, 36 k-points, bands at 4 k-points): 42 s on 16 vCPUs (AMD EPYC).", "Together these used 18 vCPU-minutes."]}}